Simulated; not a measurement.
{"formula": "FeZn5", "space_group": "Cm", "property": "plasma frequency and Fermi velocity", "method": {"name": "r²SCAN", "program": "The DFT code and BoltzTraP2 26.3.1", "known_error": "In our tests on 28 metals, its plasma frequencies missed the measured ones by 13% in the median and were mostly too high, most of all in the magnets Fe and FeSn, at 1.7 and 2.6 times the measured."}, "notes": ["BoltzTraP2 interpolated the bands from 6282 irreducible k-points. The sums over the Fermi surface are at 300 K, without spin–orbit coupling. The plasma frequency is Drude's, unscreened. All electrons are taken to have one mean free path λ, which isn't calculated. Correlations that make electrons heavier are left out.", "These are the figures of the magnetic order that is given, and can change much with that order.", "The remaining notes are on the crystal's structure and ground state.", "r²SCAN puts the magnetic metals Cr, Fe and Co too low in energy beside many of their compounds, so one that has been made can seem unstable, most of all where that element is among its competing phases.", "r²SCAN can give a metal moments that are too large, or that the real one lacks, and can choose the wrong order."], "caution": "The crystal's structure or ground state is in some doubt; see the notes after the results.", "values": {"plasma_frequency_eV": 6.06, "rms_fermi_velocity_1e5_m_per_s": 7.03, "resistivity_times_mean_free_path_1e-16_ohm_m2": 12.7, "lowest_plasma_frequency_eV": 5.79, "highest_plasma_frequency_eV": 6.31, "resistivity_times_mean_free_path_along_best_axis_1e-16_ohm_m2": 10.9, "resistivity_times_mean_free_path_along_worst_axis_1e-16_ohm_m2": 14.9, "spin_polarisation_of_current_percent": 72}, "structure": {"cell": {"a": 9.84, "b": 2.647, "c": 6.407, "beta": 103.81}, "sites": [["Fe", "2a", 0, 0, 0], ["Zn", "2a", 0.0589, 0, 0.6326], ["Zn", "2a", 0.3363, 0, 0.6748], ["Zn", "2a", 0.3967, 0, 0.2786], ["Zn", "2a", 0.6668, 0, 0.3383], ["Zn", "2a", 0.7267, 0, 0.9596]], "relaxed_in": "r²SCAN", "starting_structure": "a calculated one from the Alexandria database"}, "ground_state": {"method": "r²SCAN", "program": "dft", "energy_above_hull_meV_per_atom": 31, "magnetic_order": "ferromagnetic", "kind_of_order_is_decided_in_this_method": false}, "notes_on_the_results": {"notes": ["The plasma frequency is 6.31 eV at 12° from [101], 6.08 along b and 5.79 at 12° from [10−1], with a root mean square of 6.06.", "The resistivity times λ is 10.9 × 10⁻¹⁶ Ω m² along b, 12.8 at 23° from [101] and 14.9 along [10−1], with a harmonic mean of 12.7.", "The mean plasma frequency is 5.63 eV for the majority spin and 2.26 eV for the minority spin, which add in squares. In these sums the two spins have 0.12 and 0.26 states per eV and atom, with root-mean-square velocities of 11.5 and 3.17 × 10⁵ m/s. With one relaxation time, the current's spin polarisation is 72%, in favour of the majority spin.", "The remaining notes are on the crystal's structure and ground state.", "Another structure of this formula, one from Alexandria in space group Cmmm, lies 16 meV per atom below the crystal.", "The magnetic order is undecided, since the lowest states are too close to rank with confidence."]}, "run_times": {"this_property": ["r²SCAN single point with band energies, 13 runs (6 atoms, 1,280 k-points, spin-polarised): from 26 s to 79 s (both of those: bands at 1,047 k-points) on 16 vCPUs, summing to 11 min.", "BoltzTraP2, band interpolation and Boltzmann transport, 3 runs (6 atoms): from 20 s (9 bands, 262 irreducible k-points) to 37 s (8 bands, 1,926 irreducible k-points) on 4 vCPUs (AMD EPYC), summing to 82 s.", "BoltzTraP2, band interpolation and Boltzmann transport (6 atoms, 9 bands, 6,282 irreducible k-points): 1.8 min on 32 vCPUs (Intel Xeon).", "Together these used 4.1 vCPU-hours."]}}